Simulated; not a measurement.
{"film": "Ir", "face": "Ir(111)", "precursor": "Ir(Me-amd)(CO)2", "co_reactants": ["H2"], "abbreviations": {"HMe-amd": "N,N'-dimethylacetamidine, C4H10N2", "Me-amd": "N,N'-dimethylacetamidinate, C4H9N2"}, "about": "A calculated cycle of thermal atomic layer deposition (ALD), in growth on one face of the film itself, so it says nothing of nucleation on another material. Its values are calculated, and use a measurement only where they say so. The precursor and the process may never have been tried, and volatility wasn't calculated. * marks an adsorbed species, (g) a gas and (s) a solid. Formulas show which atoms are joined, and no multiple bonds.", "caveat": "In rev-vdW-DF2's tests of this slab with Cl, CO and an adatom, a finer k-mesh than the energies' moved an energy of adsorption by up to 0.02 eV (1.0%), a wider cell (where the site was the same) by 0.05 eV (2.3%), and more held layers by 0.06 eV (2.9%), where the percentages are of those energies' mean size.", "series": ["Thermal ALD on Ir(111) with H2, in which the metal's precursor changes", "Thermal ALD on Ir(111) from Ir(Me-amd)(CO)2, in which the co-reactant changes", "Thermal ALD from Ir(Me-amd)(CO)2 and H2, in which the film or its face changes"], "conditions": "Ir(Me-amd)(CO)2 at 10 Pa for 2 s, then H2 at 100 Pa for 10 s, each followed by 5 s in vacuum.", "method": {"slab": "The slab was cut from the crystal at rev-vdW-DF2's lattice (a = 3.859 Å), and is 11.1 Å thick, with its lowest 67% of atoms held.", "dft": "Plane-wave PAW DFT in our DFT code. Each adsorbed fragment and each step was calculated alone on a slab about 11 to 14 Å wide. Learned potentials proposed poses and paths, and rev-vdW-DF2 gave the structures and the adsorbates' harmonic vibrations. r²SCAN+rVV10, optB88-vdW and RPBE are single points on those. optB88-vdW is close kin to rev-vdW-DF2, so their agreement shows little. RPBE has no dispersion, and can leave a molecule unbound on those structures, which acts as a false barrier to its landing, so its kinetics means little for bulky precursors.", "network": "The steps were listed by rule: the loss of each ligand, the scissions of small fragments, chosen transfers of H and of ligands, and the ways to volatile products. A step outside that list may be faster. A metal complex or silane that any of our cycles doses is taken only in the pose in which it lands, even where a step makes it on the face. Some have a form that is lower by 0.2 to about 2 eV, so such a step can be far too slow. A larger ligand breaks down only by the one or two routes that a rough search with the learned potential PET-MAD found easiest, and takes H in one order. That choice matters: for one Ru precursor, adding other cycles' carbon fragments cut the growth 7 to 600 times, and the precursor's own deposition thousands of times.", "rates": "Harmonic transition-state theory, on the adsorbates' own modes less a saddle's lowest, with those under 50 cm⁻¹ raised to that, and ideal gases with their full entropy. There's no tunnelling, and equivalent paths count once. Diffusion and a molecule's landing in its adsorbed state are assumed to have no barrier. An atom joins or leaves a solid, with no barrier, as a bare adatom. On a flat face a lone one usually lies well above the solid, so the last ligand may leave more easily at a real step or island. A metal atom can also do so with one of the face's O, as at a kink, and in a further run with one halogen. Either can give etching, which may or may not be real. Where DFT's layers of a compound film's own elements, or of Al or Zn, gather into islands, atoms also pass straight between those and the solids, which can speed etching as well as growth, though a step's values are a lone adatom's. Other atoms first have to leave theirs.", "simulation": "Our own mean-field rate equations, with 15 sites a nm² and nothing fitted to measurements, ran from the clean face for up to 100 cycles. Residues can go on building up for thousands, so even a growth that isn't marked as still changing may later fall, or stop. By-products never return, one with a metal, Si or B but no C or H leaves no faster than its vapour pressure in that functional allows (where it isn't also a reactant, and the calculated solids and 100 Pa of O2 can make it up; RPBE's is often many powers of ten above the others', and can give false etching), and the face keeps its structure. In a cycle, residues stay on top and block the face, and a solid that their chemical potentials favour is only noted. The precursor was also run by itself, on the steps that all its cycles on this face share, and once more with its metal's carbides, nitrides, oxides and phosphides free to grow and one atomic layer of the film within reach. Any carbon of its own can also become graphite, with no barrier, in a third such run, and in no other. In those three its own O, and its N except on a nitride, are crowded as its other fragments are. No other solid has a surface of its own, so the model can miss the growth of an oxide that ends a real window. The cycles ended sooner only where they repeated exactly, or were very slow to integrate. Any others are marked as still changing if their deposit varied by over 5% plus 0.005 atoms a nm² in the last 30, unless they swing. A swing's mean can depend on the time steps. Bare foreign adatoms that are under 1e-20 a site name no solid, unless the face also holds islands of them, or bare carbon chains.", "crowding": "A fragment's binding weakens as in DFT's layers of it, or of one with the same two or more atoms other than H, and steeply beyond the densest, which a small cell can make too sharp for a large ligand. Any other, and NH3, is raised by the layer's spreading pressure times its van der Waals footprint, and if it's volatile by at most its binding. Any attraction in DFT's layers is left out, unless single atoms gather into islands. A gas with a calculated vapour pressure counts as volatile above 1e-4 Pa, a sharp switch that can itself start or stop the growth. Only this cycle's own layers lend their curves, so another cycle on this face may crowd the same fragment differently. A molecule that may lie on top of the layer takes almost no room, so one that evaporates slowly can pile up past a layer. A metal complex's saddle is raised as its reactants are, and any other by the mean of its two sides. There are no hydrogen bonds between unlike species, so NH3 and H2O are hindered too much. In 5678 of our rev-vdW-DF2 calculations of a fragment or a saddle in a layer of another, made after this rule was chosen, the mean rise was 0.52 eV, and 0.80 eV by this rule, whose mean error was 0.50 eV (77% of the rises' mean size). 40% of those layers were of O, CO, Cl or F, and 75% on pure metals. A full layer can jam, since a step's products need their whole size in it, which can give a false lack of growth. Growth can be very sensitive to those sizes: making one residue 7% smaller cut one cycle's a hundredfold, and giving fragments that differ only in H their own sizes, in place of one, moved some onsets by over 200 K, in several functionals alike. The model also assumes that H crowds only H, that bare metal atoms crowd only each other, that a co-reactant's own O, N, halogen, Si, B, Al or Zn species crowd only each other (but for O beside a halide or oxide precursor), and that all the rest crowd each other. In DFT's layers those groups do crowd each other. The assumption stands in for a real layer's defects and for reactions on top of it, so the groups' amounts can add up to more than a real face holds. One further run has a single group. Where a layer was calculated in two cells, and its lone fragment binds more strongly in the wider one than in the narrower, that gain is left out, as is any smaller repulsion."}, "checks_against_measurements": ["This model missed our pass mark against published processes (70% of each outcome right, and temperatures within 50 K, better than guessing their median and 75% in order). So did an earlier version, whose cases guided its changes. It ran at its own doses, on flat faces, and is fitted to no case, but wasn't built blind to any. Growth counted, self-limited or not, at any temperature that the paper tried, unless one foreign solid stayed favoured. The figures are rev-vdW-DF2's. Its new cases are too few for a pass. Of 6 processes that grew the metal, it grew it in 3, but all of those are just old cases with one more dose. In 6 that grew an oxide or a nitride, it grew no metal, but nothing else either. For 7 precursors, its temperatures of decomposition were a mean 219 K from the published ones (42% of the absolute temperature; +162 K with its sign), or 120 K (23%; +40 K) if their carbon can become graphite, against 85 K for guessing their median. Many of the published ones are only upper bounds, and one is disputed. On the old cases, which are no test of the changes, it grew the metal in 19 of the 24 that did (RPBE in 4, and rev-vdW-DF2 in 2 if every adsorbate crowds every other), and wrongly in 3 of the 11 that didn't. It was off by 78 K (16%; +58 K) in 18 lowest reported temperatures of growth, against 47 K for guessing, and by 267 K (50%; +255 K) in 8 of decomposition, or 126 K (24%; +37 K) with graphite, against 86 K. Temperatures outside 50 to 650 °C count as those ends, and without graphite 9 of the 15 precursors didn't decompose below 650 °C. Most of the processes that grew the metal burn the ligands of Ru, Rh or Ir, and none confirms the model's growth from a chloride, or of a silicide or an aluminide.", "Against the tabulated enthalpies of 26 whole reactions of 12 precursors (halides, carbonyls and RuO₄), for each molecule of precursor, the mean absolute error was 1.57 eV (47% of the mean size) in rev-vdW-DF2, 1.59 (47%) in r²SCAN+rVV10, 1.94 (57%) in optB88-vdW and 1.76 (52%) in RPBE. Every one was too far uphill in every method, so the methods' spread doesn't show this error. VASP repeated three of them in all but RPBE, and was a further 0.05 to 0.36 eV uphill (2% to 13% of the error). In rev-vdW-DF2, 93 differences between them of over 0.3 eV (5.1 on average) were 15% off, and 95% had the right sign. So rev-vdW-DF2 missed our pass mark (0.5 eV and 15%). For 3 that burn two precursors' ligands, the mean absolute error was 5.53 eV (8.9% of the mean size) in rev-vdW-DF2, 4.46 (7.1%) in r²SCAN+rVV10, 5.67 (9.1%) in optB88-vdW and 4.88 (7.8%) in RPBE. So rev-vdW-DF2 missed our pass mark (the same).", "Against 15 barriers of small molecules on Ru, Rh, Ir and NiAl, derived from measurements (three are those of functionals that match molecular beams, one of them RPBE), the mean absolute error was 0.41 eV (46% of the mean size) in rev-vdW-DF2, 0.50 (55%) in r²SCAN+rVV10, 0.35 (39%) in optB88-vdW and 0.16 (18%) in RPBE. On average rev-vdW-DF2 put the 7 from the gas 0.56 eV (77%) too low, the 5 splittings on the surface 0.29 eV (31%) too low and the 3 recombinations 0.28 eV (22%) too high. In rev-vdW-DF2, 29 differences between them of over 0.2 eV (0.87 on average) were 58% off, and 86% had the right sign. So rev-vdW-DF2 missed our pass mark (0.2 eV and 25%, with differences under 50% off and 85% right in sign). RPBE met it. Trends between faces are barely tested. No measured case had a halogen, a precursor or a large ligand, or was on Mo or a silicide.", "Against 9 binding energies of H, O and small molecules on Ru, Rh and Ir, derived from measurements, the mean absolute error was 0.33 eV (29% of the mean size) in rev-vdW-DF2, 0.49 (43%) in r²SCAN+rVV10, 0.33 (29%) in optB88-vdW and 0.29 (25%) in RPBE. In rev-vdW-DF2, all of them were too strong. RPBE's error is mostly that of NH₃ and two alkanes, which it binds too weakly or not at all. In rev-vdW-DF2, 7 differences between them of over 0.2 eV (0.61 on average) were 25% off, and 100% had the right sign. So rev-vdW-DF2 missed our pass mark (0.2 eV and 25%, with differences under 50% off and 85% right in sign). Trends between faces are barely tested. No measured case had a halogen, a precursor or a large ligand, or was on Mo or a compound."], "this_network": {"fragments": 82, "steps": {"with a saddle": 128, "with an estimated top": 1}, "layers": 17}, "how_steps_are_given": "Each functional's list is the reaction energy and the barrier (electronic, in eV), and log10 of the rate constant per second at 200, 300 and 400 °C. All are for the bare face, and count from reactants that lie apart, so crowding changes them. A rate is the constant times each reactant's coverage, and a landing's is for one site at its dose's pressure. The bonds and the prefactor are rev-vdW-DF2's, and the prefactor goes with the electronic barrier at 300 °C. The lists of fastest steps rank only scissions, chosen transfers and desorption, and not additions or most other reverse steps, which may be faster.", "cycle": {"simulation": "rev-vdW-DF2's at 250 °C", "outcome": "growth, with solid C favoured; the deposit rises steeply with a longer dose of Ir(Me-amd)(CO)2, to several layers", "its last cycle's balance for each Ir atom, to two figures, without traces but with side reactions, which an endless supply of gas can make huge": "Ir(Me-amd)(CO)2(g) → Ir(s) + 0.39 CH3NC(CH3)NCH2(g) + 0.61 CH3CN(g) + 0.06 C2H4(g) + 0.6 HCN(g) + 2 CO(g) + 0.58 H2(g) + 0.51 CH4(g)", "doubt": "For its gases to leave at 250 °C, the model's crowding has to weaken their binding: CH3NC(CH3)NCH2's by at least 1.1 eV. On a real face they may stay, or react in another way.", "route": "One closed route along that cycle's net flows, for one unit of Ir. Others run beside it, so its net reaction needn't be the balance. On balance this route takes up no H2.", "net": {"reaction": "Ir(Me-amd)(CO)2(g) → Ir(s) + CH3NC(CH3)NCH2(g) + 2 CO(g) + 1/2 H2(g)", "electronic energy, and free energy at 200, 300 and 400 °C with each gas at 1 bar, in eV": {"rev-vdW-DF2": [2.55, 0.64, 0.3, -0.04], "r²SCAN+rVV10": [2.72, 0.8, 0.46, 0.12], "optB88-vdW": [2.55, 0.63, 0.29, -0.05], "RPBE": [2.53, 0.61, 0.27, -0.07]}, "agreement": "The functionals agree on the sign at 300 °C, where they differ by up to 0.19 eV, or 58% of its mean size.", "by_other_methods": {"about": "Enthalpy at 298 K, partly from measurement. The gases and the solid's free atoms are in each method, in Gaussians, with rev-vdW-DF2's vibrations. The atoms condense by their elements' measured enthalpies of sublimation (CRC Handbook, 2000), and a compound forms from its elements in rev-vdW-DF2. It has no spin–orbit coupling, whose lowering of a heavy atom would put deposition further downhill. No rate or simulation uses it. Against the tabulated enthalpies of 12 reductions of gaseous halides and oxides by H₂, the mean absolute error was 0.46 eV (20% of the mean size) in ωB97M-V, 0.55 (23%) in ωB97M(2) and 0.35 (15%) in CCSD(T). So ωB97M-V missed our pass mark (0.5 eV and 15%). On the 26 reactions by which the slabs' methods were checked, the mean absolute error was 0.72 eV (21% of the mean size) in ωB97M-V, 0.85 (25%) in ωB97M(2) and 0.32 (9.4%) in CCSD(T). On the 3 that burn ligands, the mean absolute error was 1.68 eV (2.7% of the mean size) in ωB97M-V, 1.68 (2.7%) in ωB97M(2) and 0.32 (2.1%) in CCSD(T) (on the 1 that gave a value). No scored case had Rh or Ir.", "enthalpy_at_25_°C_eV": {"CCSD(T)": 2.01, "ωB97M-V": 1.7, "ωB97M(2)": 2.52}}}, "doses": [{"dose": "Ir(Me-amd)(CO)2", "sum": "Ir(Me-amd)(CO)2(g) → Ir(s) + CH3NC(CH3)NCH2(g) + 2 CO(g) + 1/2 H2(g)", "steps": [{"step": "Ir(Me-amd)(CO)2(g) → Ir(Me-amd)(CO)2*", "rev-vdW-DF2": [-3.39, 0.0, 3.6, 3.6, 3.6], "r²SCAN+rVV10": [-3.96, 0.0, 3.6, 3.6, 3.6], "optB88-vdW": [-3.36, 0.0, 3.6, 3.6, 3.6], "RPBE": [-1.46, 0.0, 3.6, 3.6, 3.6]}, {"step": "Ir(Me-amd)(CO)2* → Ir(CH3NC(CH3)NCH2)(CO)2* + H*", "rev-vdW-DF2": [-0.35, 0.47, 6.1, 6.7, 7.1], "r²SCAN+rVV10": [-0.49, 0.4, 6.9, 7.3, 7.6], "optB88-vdW": [-0.21, 0.52, 5.6, 6.3, 6.8], "RPBE": [0.4, 1.27, -2.5, -0.4, 1.1], "bonds_at_the_saddle": "C–H 1.64 Å", "log10_prefactor": 10.8}, {"step": "Ir(CH3NC(CH3)NCH2)(CO)2* → Ir(CO)2* + CH3NC(CH3)NCH2*", "rev-vdW-DF2": [-0.12, 0.28, 9.3, 9.9, 10.2], "r²SCAN+rVV10": [-0.11, 0.29, 9.2, 9.7, 10.1], "optB88-vdW": [-0.2, 0.27, 9.4, 10.0, 10.3], "RPBE": [-0.58, 0.25, 9.6, 10.1, 10.5], "bonds_at_the_saddle": "Ir–C 2.21 Å", "log10_prefactor": 12.3}, {"step": "CH3NC(CH3)NCH2* → CH3NC(CH3)NCH2(g)", "rev-vdW-DF2": [3.32, 3.32, -14.9, -9.0, -4.8], "r²SCAN+rVV10": [3.77, 3.77, -19.8, -13.0, -8.2], "optB88-vdW": [3.23, 3.23, -13.9, -8.1, -4.1], "RPBE": [1.62, 1.62, 3.2, 6.0, 8.0], "log10_prefactor": 20.2}, {"step": "Ir(CO)2* → Ir(CO)* + CO*", "rev-vdW-DF2": [-0.04, 0.29, 9.3, 9.8, 10.2], "r²SCAN+rVV10": [-0.11, 0.22, 10.0, 10.4, 10.7], "optB88-vdW": [-0.03, 0.3, 9.2, 9.7, 10.1], "RPBE": [0.04, 0.43, 7.8, 8.6, 9.2], "bonds_at_the_saddle": "Ir–C 2.98 Å", "log10_prefactor": 12.4}, {"step": "Ir(CO)* → Ir* + CO*", "rev-vdW-DF2": [0.11, 0.48, 7.4, 8.2, 8.8], "r²SCAN+rVV10": [0.08, 0.45, 7.6, 8.4, 9.0], "optB88-vdW": [0.12, 0.52, 6.9, 7.9, 8.5], "RPBE": [0.26, 0.73, 4.7, 6.0, 7.0], "bonds_at_the_saddle": "Ir–C 2.27 Å", "log10_prefactor": 12.4}, {"step": "CO* → CO(g)", "times": "2", "rev-vdW-DF2": [2.18, 2.18, -6.5, -2.7, 0.0], "r²SCAN+rVV10": [2.43, 2.43, -9.2, -4.8, -1.8], "optB88-vdW": [2.13, 2.13, -6.0, -2.3, 0.4], "RPBE": [1.8, 1.8, -2.5, 0.7, 2.9], "log10_prefactor": 16.5}, {"step": "2 H* → H2*", "times": "1/2", "rev-vdW-DF2": [0.96, 1.01, 4.0, 6.0, 7.3], "r²SCAN+rVV10": [1.18, 1.19, 2.2, 4.4, 6.0], "optB88-vdW": [0.88, 0.95, 4.7, 6.5, 7.8], "RPBE": [0.77, 0.93, 4.9, 6.7, 7.9], "bonds_at_the_saddle": "H–H 0.76 Å", "log10_prefactor": 14.9}, {"step": "H2* → H2(g)", "times": "1/2", "rev-vdW-DF2": [0.05, 0.05, 11.1, 11.0, 11.0], "r²SCAN+rVV10": [0.06, 0.06, 11.0, 10.9, 10.9], "optB88-vdW": [0.06, 0.06, 11.0, 10.9, 10.9], "RPBE": [-0.02, 0.0, 11.8, 11.6, 11.5], "log10_prefactor": 11.4}, {"step": "Ir* → Ir(s)", "reaction_energy_eV": {"rev-vdW-DF2": -1.83, "r²SCAN+rVV10": -1.93, "optB88-vdW": -1.73, "RPBE": -1.72}}]}]}, "competing_reactions": {"fastest_steps_of_each_reactant_and_ligand": {"Ir(Me-amd)(CO)2*": [{"step": "Ir(Me-amd)(CO)2* → Ir(Me-amd)(CO)* + CO*", "rev-vdW-DF2": [-0.36, 0.07, 8.9, 9.0, 9.0], "r²SCAN+rVV10": [-0.52, 0.0, 10.0, 9.9, 9.8], "optB88-vdW": [-0.37, 0.14, 8.1, 8.3, 8.4], "RPBE": [0.11, 0.82, 0.9, 2.3, 3.4], "bonds_at_the_saddle": "Ir–C 2.39 Å", "log10_prefactor": 9.5}, {"step": "Ir(Me-amd)(CO)2* → Ir(CO)2* + Me-amd*", "note": "Its top is the highest of several saddles.", "rev-vdW-DF2": [-0.12, 0.31, 7.0, 7.6, 8.0], "r²SCAN+rVV10": [-0.17, 0.24, 7.7, 8.2, 8.5], "optB88-vdW": [-0.16, 0.33, 6.8, 7.4, 7.9], "RPBE": [-0.07, 0.81, 1.7, 3.2, 4.3], "bonds_at_the_saddle": "Ir–N 2.21 Å", "log10_prefactor": 10.3}, {"step": "Ir(Me-amd)(CO)2* → Ir(CH3NC(CH3)NCH2)(CO)2* + H*", "values": "as above"}, {"step": "Ir(Me-amd)(CO)2* → Ir(Me-amd)(CO)2(g)", "rev-vdW-DF2": [3.39, 3.39, -16.7, -10.5, -6.2], "r²SCAN+rVV10": [3.96, 3.96, -22.7, -15.5, -10.4], "optB88-vdW": [3.36, 3.36, -16.3, -10.2, -6.0], "RPBE": [1.46, 1.46, 3.9, 6.5, 8.3], "log10_prefactor": 19.3}], "H2*": [{"step": "H2* → H2(g)", "values": "as above"}, {"step": "H2* → 2 H*", "rev-vdW-DF2": [-0.96, 0.06, 10.7, 10.8, 10.9], "r²SCAN+rVV10": [-1.18, 0.0, 11.3, 11.3, 11.3], "optB88-vdW": [-0.88, 0.07, 10.6, 10.7, 10.8], "RPBE": [-0.77, 0.16, 9.6, 9.9, 10.1], "bonds_at_the_saddle": "H–H 0.76 Å", "log10_prefactor": 11.3}], "Me-amd*": [{"step": "Me-amd* → CH3NC(CH3)NCH2* + H*", "rev-vdW-DF2": [-0.35, 0.68, 7.0, 8.0, 8.8], "r²SCAN+rVV10": [-0.44, 0.63, 7.5, 8.5, 9.2], "optB88-vdW": [-0.25, 0.82, 5.5, 6.8, 7.7], "RPBE": [-0.11, 0.92, 4.4, 5.9, 7.0], "bonds_at_the_saddle": "C–H 1.41 Å", "log10_prefactor": 14.0}], "CO*": [{"step": "CO* → CO(g)", "values": "as above"}, {"step": "CO* → C* + O*", "rev-vdW-DF2": [1.25, 3.12, -20.5, -14.8, -10.8], "r²SCAN+rVV10": [1.18, 3.24, -21.8, -15.9, -11.8], "optB88-vdW": [1.36, 3.23, -21.7, -15.8, -11.7], "RPBE": [1.66, 3.49, -24.5, -18.1, -13.6], "bonds_at_the_saddle": "C–O 1.82 Å", "log10_prefactor": 12.6}]}, "the_precursor_alone": {"about": "One dose and purge of the precursor on the clean face at 400 °C, in rev-vdW-DF2's simulation.", "gases_given_off_less_taken_up_per_nm2": {"CO(g)": 350, "Ir(Me-amd)(CO)2(g)": -180, "H2(g)": 150, "CH3NC(CH3)NCH2(g)": 140, "HCN(g)": 39, "CH3CN(g)": 38, "C2H2(g)": 16}, "left_on_each_nm2": {"C*": 3.0, "CH*": 1.3, "C2*": 1.0, "CHC*": 0.31}, "one_of_its_routes": "Ir(Me-amd)(CO)2(g) → Ir(s) + CH3NC(CH3)NCH2(g) + 2 CO(g) + 1/2 H2(g)", "steps": [{"step": "Ir(Me-amd)(CO)2(g) → Ir(Me-amd)(CO)2*", "values": "as above"}, {"step": "Ir(Me-amd)(CO)2* → Ir(Me-amd)(CO)* + CO*", "values": "as above"}, {"step": "Ir(Me-amd)(CO)* → Ir(Me-amd)* + CO*", "rev-vdW-DF2": [0.04, 0.57, 8.9, 9.9, 10.7], "r²SCAN+rVV10": [0.1, 0.67, 7.8, 9.1, 10.0], "optB88-vdW": [0.02, 0.54, 9.3, 10.3, 11.0], "RPBE": [-0.7, 0.0, 13.0, 13.1, 13.1], "bonds_at_the_saddle": "Ir–C 2.47 Å", "log10_prefactor": 15.0}, {"step": "Ir(Me-amd)* → Ir* + Me-amd*", "rev-vdW-DF2": [0.26, 0.58, 4.8, 5.9, 6.6], "r²SCAN+rVV10": [0.22, 0.55, 5.0, 6.0, 6.8], "optB88-vdW": [0.27, 0.55, 5.0, 6.0, 6.8], "RPBE": [0.82, 1.25, -2.4, -0.1, 1.6], "bonds_at_the_saddle": "Ir–N 2.60 Å", "log10_prefactor": 10.9}, {"step": "Me-amd* → CH3NC(CH3)NCH2* + H*", "values": "as above"}, {"step": "CH3NC(CH3)NCH2* → CH3NC(CH3)NCH2(g)", "values": "as above"}, {"step": "CO* → CO(g)", "times": "2", "values": "as above"}, {"step": "2 H* → H2*", "times": "1/2", "values": "as above"}, {"step": "H2* → H2(g)", "times": "1/2", "values": "as above"}, {"step": "Ir* → Ir(s)", "values": "as above"}]}, "by_thermodynamics": {"about": "Each reactant's most favourable overall reaction by itself or with the film, whatever its rate, among the calculated solids and this network's gases, by rev-vdW-DF2's free energy at 300 °C.", "Ir(Me-amd)(CO)2": {"reaction": "Ir(Me-amd)(CO)2(g) → Ir(s) + 11/4 C(s) + CO2(g) + N2(g) + 9/4 CH4(g)", "electronic energy, and free energy at 200, 300 and 400 °C with each gas at 1 bar, in eV": {"rev-vdW-DF2": [-2.71, -4.66, -5.02, -5.37], "r²SCAN+rVV10": [-2.84, -4.79, -5.15, -5.5], "optB88-vdW": [-2.67, -4.62, -4.98, -5.33], "RPBE": [-2.54, -4.49, -4.85, -5.2]}, "agreement": "The functionals agree on the sign at 300 °C, where they differ by up to 0.30 eV, or 6% of its mean size."}, "H2": "none"}, "decomposition_in_the_gas": {"method": "Single points in Gaussian bases in our DFT code, on PBE0-D3(BJ) structures, for the single steps that a search with the learned potential OrbMol-v2 found likeliest. Saddles have transition-state theory's rates, and bonds that break without one a ceiling, from rejoining at every collision. The rates are for 10 Pa of the vapour in 100 Pa of N2, and are forward ones alone, so less is lost where the products rejoin. Surfaces, chains and routes of several steps aren't counted, and can be far faster. Against 5 measured rates of silanes' and aluminium alkyls' eliminations at high pressure, the rates were off by a mean factor of 18.1 in ωB97M-V, 19.8 in PBE0-D3(BJ) and 86.0 in r²SCAN-D4. As free-energy barriers, in ωB97M-V, 8 differences between them of over 0.2 eV (0.68 on average) were 29% off, and 100% had the right sign. So ωB97M-V missed our pass mark (tenfold, with differences under 50% off and 85% right in sign). No transition metal's rate was checked, nor the slowing at low pressure. These rates aren't in the simulation.", "Ir(Me-amd)(CO)2": {"fastest_at_400_°C": "Ir(Me-amd)(CO)2 → Ir(Me-amd)(CO) + CO", "log10 of a ceiling on the calculated channels' forward rate per second at 200, 300 and 400 °C": {"ωB97M-V": [-10.6, -5.5, -1.9], "PBE0-D3(BJ)": [-13.8, -8.2, -4.2], "r²SCAN-D4": [-14.9, -9.1, -5.0], "ωB97M(2)": [-12.5, -7.1, -3.3], "CCSD(T)": [-11.4, -6.2, -2.5]}}, "H2": {"fastest_at_400_°C": "H2 → 2 H", "log10 of a ceiling on the calculated channels' forward rate per second at 200, 300 and 400 °C": {"ωB97M-V": [-39.8, -31.6, -25.8], "PBE0-D3(BJ)": [-38.0, -30.1, -24.5], "r²SCAN-D4": [-39.4, -31.3, -25.6], "ωB97M(2)": [-39.8, -31.6, -25.8], "CCSD(T)": [-40.2, -31.9, -26.1]}}}}, "simulated_growth": {"about": "Simulated every 25 °C. Growth is the metal's atoms a nm² in the last cycle, and counts from 0.15. It's unlimited, as in chemical vapour deposition, if it's over 30 or if a dose of the precursor by itself still deposits over a quarter as much after 200 to 1,900 s of it, on the shared steps, which lack any traps or routes that this cycle's add. That deposit may then still be changing, by tenfold or more. What one reactant deposits otherwise is named at about that share, and etching is a net loss of the metal. Such rates assume an endless supply of gas. Self-limited growth needn't be saturated, since the cycle may clear the residues that stop a reactant by itself. A window is where growth is self-limited, the metal's share of the deposit is within 9 at.% of the film's, the precursor doesn't go on depositing with its residues, and no foreign solid is named. One is named only if it's favoured at the end of every dose (in unlimited growth, of the precursor's), among the elements and the incomplete set of compounds, nearly all binary, that were calculated. The face also has to hold over one atom a nm² of each of its foreign elements, even if only in whole ligands, so a solid may be favoured within a window too. Of several, the one that gains most for each of its atoms is named, though another may be more stable. Wherever growth passed those tests as self-limited, up to five cycles were also run with the precursor's dose 100 times as long, and likewise with that of any co-reactant with Al or Zn. The precursor's part of a deposit is its metal, and that co-reactant's is all the rest. Unless that part was then under 4.5 atoms a nm², or under 7.5 times the usual growth, whole runs followed with the dose 10 and 100 times as long, and one that swings gives its mean. A rise from one length to the next is steep if each usual dose's length adds over 0.15 atoms a nm², and over a quarter of the usual growth. Growth doesn't count as self-limited where that part passes 45 atoms a nm² (80 for the precursor on a metal, with a co-reactant of Si or B, or with one of Al or Zn where the precursor alone deposits under 0.15) with or after a steep rise, even if it then levels off. Where the hundredfold dose gave under 45, but over 13.5 and over 22.5 times the usual growth, a dose 1,000 times as long was run too, which counts only if its own rise is steep. All those runs start from the clean face, which a longer dose can poison sooner, so a rise can be missed. The amounts are given up to 400 °C, and not for the further runs. All four functionals put every checked deposition from a halide, a carbonyl or RuO4 too far uphill, by about half of its enthalpy's mean size, so a lack of growth, or etching, may be false even where they agree.", "doubt": "The precursor's carbon has no sink in the model's main runs, so any that stays shuts the face, and limits the growth by assumption. A lack of deposition by the precursor alone, or a window's upper end, is therefore no sign that it's stable. In the other limit, if its carbon can also become graphite with no barrier, which may be too easy, the precursor alone first goes on depositing at 175 °C in rev-vdW-DF2. Only bare C atoms and chains become graphite, so any other fragments can jam the face, and delay that by over 100 K. Growth counts as self-limited at 200 and 275 to 300 °C in rev-vdW-DF2; 275 to 600 °C in RPBE, though it's unlimited at a lower temperature. Only thresholds tell the two apart, so it may still rise in step with the dose.", "rev-vdW-DF2": {"outcomes": {"50 to 100 °C": "no growth of Ir", "125 to 150 °C": "no growth of Ir, with solid C favoured", "175 °C": "unlimited growth, with solid C favoured", "200 °C": "self-limited growth, with solid C favoured", "225 to 250 °C": "growth, with solid C favoured; the deposit rises steeply with a longer dose of Ir(Me-amd)(CO)2, to several layers", "275 to 300 °C": "self-limited growth, with solid C favoured", "325 to 650 °C": "unlimited growth, with solid C favoured"}, "°C": [100, 150, 200, 250, 300, 350, 400], "Ir in a cycle": [0.024, 0.11, 0.91, 5.1, 17, 36, 170], "Ir from the precursor alone, with no sink for its carbon": [0.025, 0.022, 0.056, 0.21, 2.4, 26, 170], "Ir from the precursor alone, if its residues can form solids, and its carbon graphite, with no barrier": [0.025, 0.026, 0.55, 5.0, 35, 300, 1600], "atoms a nm² in a cycle with longer doses of Ir(Me-amd)(CO)2": {"200 °C": {"times as long": [1, 10, 100, 1000], "Ir": [0.91, 3.3, 24, 110]}, "225 °C": {"times as long": [1, 10, 100], "Ir": [2.7, 9.9, 46]}, "250 °C": {"times as long": [1, 10, 100], "Ir": [5.1, 20, 49]}, "275 °C": {"times as long": [1, 10, 100], "Ir": [9.3, 30, 82]}, "300 °C": {"times as long": [1, 10, 100], "Ir": [17, 39, 220]}}, "C left in broken ligands by its first dose": [7.5, 12, 14, 8.9, 11, 11, 7.0], "at_150_°C_where_the_cycles_give_no_growth": {"left_on_each_nm2": {"CHNC(CH3)NC*": 3.5}, "most_limiting_step": "Ir(Me-amd)(CO)2* → Ir(CH3NC(CH3)NCH2)(CO)2* + H*, in the dose and purge of Ir(Me-amd)(CO)2. Its barrier on the bare face is 0.47 eV. Made ten times faster both ways, it raises the growth a few cycles later from 0.11 to 0.4, the most of 8 tried that pile up no residue. Over the last 20 of 200 more cycles the mean growth is 0.35 with that haste, and 0.11 without."}}, "r²SCAN+rVV10": {"outcomes": {"50 to 125 °C": "no growth of Ir", "150 to 175 °C": "self-limited growth", "200 to 225 °C": "self-limited growth, with solid C favoured", "250 to 325 °C": "self-limited growth", "350 to 650 °C": "unlimited growth, with solid C favoured"}, "°C": [100, 150, 200, 250, 300, 350, 400], "Ir in a cycle": [0.042, 0.2, 0.44, 3.2, 5.7, 12, 33], "Ir from the precursor alone, with no sink for its carbon": [0.0091, 0.0076, 0.072, 0.11, 0.45, 3.7, 28], "Ir from the precursor alone, if its residues can form solids, and its carbon graphite, with no barrier": [0.0091, 0.008, 0.12, 1.4, 6.5, 52, 450], "atoms a nm² in a cycle with longer doses of Ir(Me-amd)(CO)2": {"200 °C": {"times as long": [1, 10, 100], "Ir": [0.44, 1.1, 4.5]}, "225 °C": {"times as long": [1, 10, 100], "Ir": [0.82, 2.4, 15]}, "250 °C": {"times as long": [1, 10, 100], "Ir": [3.2, 7.1, 28]}, "300 °C": {"times as long": [1, 10, 100], "Ir": [5.7, 14, 49]}, "325 °C": {"times as long": [1, 10, 100], "Ir": [8.9, 19, 110]}}, "C left in broken ligands by its first dose": [8.1, 9.5, 15, 13, 7.8, 12, 8.5], "at_125_°C_where_the_cycles_give_no_growth": {"left_on_each_nm2": {"CHNC(CH3)NC*": 3.0, "H*": 1.7, "CO*": 1.4}}}, "optB88-vdW": {"outcomes": {"50 to 100 °C": "no growth of Ir", "125 °C": "no growth of Ir, with solid C favoured", "150 to 175 °C": "unlimited growth, with solid C favoured", "200 to 275 °C": "growth, with solid C favoured; the deposit rises steeply with a longer dose of Ir(Me-amd)(CO)2, to several layers", "300 to 650 °C": "unlimited growth, with solid C favoured"}, "°C": [100, 150, 200, 250, 300, 350, 400], "Ir in a cycle": [0.061, 0.24, 1.6, 9.0, 53, 140, 400], "Ir from the precursor alone, with no sink for its carbon": [0.03, 0.064, 0.26, 1.4, 19, 120, 400], "Ir from the precursor alone, if its residues can form solids, and its carbon graphite, with no barrier": [0.03, 0.079, 0.9, 8.7, 76, 370, 1100], "atoms a nm² in a cycle with longer doses of Ir(Me-amd)(CO)2": {"200 °C": {"times as long": [1, 10, 100], "Ir": [1.6, 6.2, 46]}, "225 °C": {"times as long": [1, 10, 100], "Ir": [3.7, 20, 140]}, "250 °C": {"times as long": [1, 10, 100], "Ir": [9.0, 61, 270]}, "275 °C": {"times as long": [1, 10, 100], "Ir": [25, 130, 620]}}, "still_changing_in_the_last_cycle": "100 °C", "earlier_cycles_that_did_grow_where_the_last_doesn't,_if_ten_or_more": {"100 °C": 24, "125 °C": 23}, "C left in broken ligands by its first dose": [7.2, 12, 13, 9.6, 10, 10, 5.7], "at_125_°C_where_the_cycles_give_no_growth": {"left_on_each_nm2": {"CHNC(CH3)NC*": 3.4}, "most_limiting_step": "Ir(Me-amd)(CO)2* → Ir(CH3NC(CH3)NCH2)(CO)2* + H*, in the dose and purge of Ir(Me-amd)(CO)2. Its barrier on the bare face is 0.52 eV. Made ten times faster both ways, it raises the growth a few cycles later from 0.099 to 0.29, the most of 7 tried that pile up no residue. Over the last 20 of 200 more cycles the mean growth is 0.27 with that haste, and 0.099 without."}}, "RPBE": {"outcomes": {"50 to 125 °C": "no growth of Ir", "150 °C": "no growth of Ir, with solid C favoured", "175 °C": "no growth of Ir", "200 to 250 °C": "unlimited growth, with solid C favoured", "275 to 425 °C": "self-limited growth, with solid C favoured", "450 to 600 °C": "self-limited growth", "625 to 650 °C": "growth; the deposit rises steeply with a longer dose of Ir(Me-amd)(CO)2, to several layers"}, "°C": [100, 150, 200, 250, 300, 350, 400], "Ir in a cycle": [0.0083, 0.035, 0.32, 0.41, 0.5, 0.58, 0.64], "Ir from the precursor alone, with no sink for its carbon": [0, 0.019, 0.15, 0.12, 0.051, 0.049, 0.048], "Ir from the precursor alone, if its residues can form solids, and its carbon graphite, with no barrier": [0, 0.019, 0.22, 0.42, 1.0, 0.14, 0.14], "atoms a nm² in a cycle with longer doses of Ir(Me-amd)(CO)2": {"275 °C": {"times as long": [1, 10, 100], "Ir": [0.46, 2.1, 10]}, "300 °C": {"times as long": [1, 10, 100], "Ir": [0.5, 2.2, 10]}, "325 °C": {"times as long": [1, 10, 100], "Ir": [0.55, 2.3, 10]}, "350 °C": {"times as long": [1, 10, 100], "Ir": [0.58, 2.5, 11]}, "375 °C": {"times as long": [1, 10, 100], "Ir": [0.6, 2.7, 12]}, "400 °C": {"times as long": [1, 10, 100], "Ir": [0.64, 2.9, 13]}}, "still_changing_in_the_last_cycle": "100 °C", "C left in broken ligands by its first dose": [0.17, 0.79, 1.4, 1.4, 1.7, 1.2, 0.97], "at_175_°C_where_the_cycles_give_no_growth": {"left_on_each_nm2": {"CO*": 3.0, "CH*": 0.25, "CNH2*": 0.22, "CNH*": 0.084}, "most_limiting_step": "CO* → CO(g), in the dose and purge of Ir(Me-amd)(CO)2. Its barrier on the bare face is 1.80 eV. Made ten times faster both ways, it raises the growth a few cycles later from 0.14 to 0.45, the most of 9 tried that pile up no residue. Over the last 20 of 200 more cycles the mean growth is 0.29 with that haste, and 0.14 without."}}, "rev-vdW-DF2, if every adsorbate crowds every other": {"50 to 75 °C": "no growth of Ir", "100 °C": "no growth of Ir, with solid C favoured", "125 to 175 °C": "unlimited growth, with solid C favoured", "200 to 225 °C": "self-limited growth, with solid C favoured", "250 °C": "growth, with solid C favoured; the deposit rises steeply with a longer dose of Ir(Me-amd)(CO)2, to several layers", "275 to 650 °C": "unlimited growth, with solid C favoured"}}, "one_simulated_cycle": {"about": "Cycle 100 of rev-vdW-DF2's simulation at 250 °C, on each nm². Only the largest amounts are given.", "doses": [{"dose": "Ir(Me-amd)(CO)2", "gases_given_off_less_taken_up": {"CO(g)": 10, "H2(g)": 8.5, "Ir(Me-amd)(CO)2(g)": -5.1, "CH3CN(g)": 2.3, "CH3NC(CH3)NCH2(g)": 2.0, "HCN(g)": 0.96}, "left_after_its_purge": {"CH*": 1.1, "CN*": 1.1, "CHCNCH*": 1.0, "CHNC(CH3)NC*": 0.85, "C*": 0.46, "CNH*": 0.23}}, {"dose": "H2", "gases_given_off_less_taken_up": {"H2(g)": -5.5, "CH4(g)": 2.6, "HCN(g)": 2.1, "CH3CN(g)": 0.83, "C2H4(g)": 0.31, "NH3(g)": 0.064}, "left_after_its_purge": {"C*": 0.8, "CH*": 0.69, "CNH*": 0.51, "CN*": 0.37, "N*": 0.15}}]}, "simulated_window_up_to_400_°C": {"rev-vdW-DF2": "none", "r²SCAN+rVV10": "150 to 175 and 250 to 325 °C", "optB88-vdW": "none", "RPBE": "none", "agreement": "The functionals disagree on whether there is one.", "rev-vdW-DF2, if every adsorbate crowds every other": "none", "what the precursor's own deposition leaves of each window if its carbon can also become graphite with no barrier": {"r²SCAN+rVV10": "150 to 175 °C"}, "self-limited growth, without the window's other conditions": {"rev-vdW-DF2": "200 and 275 to 300 °C", "r²SCAN+rVV10": "150 to 325 °C", "optB88-vdW": "none", "RPBE": "275 to 400 °C"}}}